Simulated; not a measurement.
{"material": "Fm-3m TaN(100) on Fm-3m Cu(111)", "family": "joints between two conductors", "design": {"substrate": "Cu", "film": "TaN Fm-3m", "fit": 1}, "method": "One abrupt interface between two stoichiometric slabs in vacuum, at 0 K, with the film strained to the substrate. Each crystal was relaxed beforehand in r²SCAN+rVV10 in VASP. The learned potential PET-MAD ranked its faces and endings, and with D3 chose the arrangement, and but for a ferromagnet set the film's thinning and inner displacements and each slab's far face, which DFT holds as they are. r²SCAN+rVV10 in our DFT code (PAW, 480 eV, dipole correction) relaxed up to 6 Å on each side of the interface, and the same atoms of each slab alone, for up to three pairs of endings. The values are those of the pair with the highest work of separation less what its two cuts cost in the potential.", "check_against_measurements": {"summary": "The works were compared with published values for 30 pairs. The 6 pairs of solid elements, whose values rest on estimated surface energies, were 0.27 J/m² off (root mean square), but the 24 of a metal on a carbide, nitride or boride, mostly measured as liquid drops and then raised by 28% (the median by which the solid metals' calculated surface energies exceed their liquids' measured surface tensions), were 1.3 J/m² too high on average, and their differences hardly beat predicting none (1.15 against 1.26 J/m²). The work functions of 41 faces, nearly all of elements, were 0.31 eV off, and 0.11 eV too low on average. Works between other compounds, and the distance, are unchecked. About a fifth of the library was added after this comparison: most of its magnets, ordered alloys and semimetals, every crystal of over 24 atoms, and those with Pr, Nd or a noble gas.", "properties": {"work of separation": {"bar": "missed, with an error in a change of 1.18 J/m², against a bar of 0.45 and 1.44 for predicting no change", "least_change_taken_as_resolved": "1.45 J/m²"}, "contact potential": {"bar": "missed, with an error in a change of 0.41 eV, against a bar of 0.30 and 0.82 for predicting no change", "least_change_taken_as_resolved": "0.45 eV"}}}, "warnings": ["Nothing tests whether the two crystals would react, or whether this interface could be grown. Other faces, endings or oxygen contents can give very different values."], "substrate": {"formula": "Cu", "space_group": "Fm-3m", "lattice_lengths_A": [3.569, 3.569, 3.569], "face": "(111)", "cells_in_the_ending": 1, "outer_planes_before_relaxing": "Cu, Cu at 2.1 Å", "bare_work_function_eV": 4.97}, "film": {"formula": "TaN", "space_group": "Fm-3m", "lattice_lengths_A": [4.389, 4.389, 4.389], "face": "(100)", "cells_in_the_ending": 1, "outer_planes_before_relaxing": "TaN, TaN at 2.2 Å", "bare_work_function_eV": 3.16}, "fit": "3 cells of TaN(100) on 5 of Cu(111), with [001] along [1-21], in 27.6 Å² and 66 atoms; the film is strained by −0.4% and −4.2% in the plane and +1.4% along its normal", "values": {"work_of_separation_J_per_m2": 2.27, "shortest_distance_across_A": 2.56, "contact_potential_eV": -1.81}, "standard_errors": {}, "definitions": {"work_of_separation_J_per_m2": "The energy to part the interface into two relaxed slabs, with the film still strained.", "shortest_distance_across_A": "The shortest distance between an atom of the substrate and one of the film.", "contact_potential_eV": "The film's work function less the substrate's, on the bare faces that join."}, "search": ["the learned potential PET-MAD, with D3's dispersion, relaxed 32 placings, and has a work of separation of 2.19 J/m² for this one", "TaN ends, before relaxing and in one cell of its face, in TaN, TaN at 2.2 Å"], "other_endings": [], "bonding": "shortest distance across 2.56 Å (Ta–Cu, the film's atom first); contacts within 1.17 times their covalent radii and 0.7 Å of both atoms' shortest: Ta–Cu 32.6 per nm² at 2.56–2.99 Å", "structure": {"cell_A": [[0.0, 4.372, 0.0], [-6.31, -2.186, 0.0], [0.0, 0.0, 38.4]], "symbols": "Cu Cu Cu Cu Cu Cu Cu Cu Cu Cu Cu Cu Cu Cu Cu Cu Cu Cu Cu Cu Cu Cu Cu Cu Cu Cu Cu Cu Cu Cu Ta N Ta N Ta N Ta N Ta N Ta N Ta N Ta N Ta N Ta N Ta N Ta N Ta N Ta N Ta N Ta N Ta N Ta N", "substrate_atoms": 30, "positions_from_the_learned_potential_A": [[-3.79, 0.72, 7.06], [-5.05, 1.45, 9.09], [-5.04, 0.0, 11.12], [-3.79, 0.74, 13.15], [-5.04, 1.45, 15.21], [-5.07, -0.04, 17.26], [-1.26, 0.72, 7.06], [-2.52, 1.45, 9.09], [-2.52, 0.0, 11.12], [-1.26, 0.73, 13.15], [-2.52, 1.47, 15.18], [-2.52, 0.04, 17.28], [-2.52, 2.91, 7.06], [-3.79, -0.73, 9.09], [-3.78, 2.19, 11.12], [-2.52, 2.92, 13.15], [-3.78, -0.72, 15.2], [-3.77, 2.19, 17.25], [-5.05, -1.46, 7.06], [-0.0, 1.45, 9.09], [-6.3, -2.18, 11.12], [-5.04, -1.45, 13.17], [-0.0, 1.45, 15.21], [-6.29, 2.16, 17.28], [-6.31, 0.72, 7.06], [-1.26, 3.64, 9.09], [-1.26, 2.19, 11.12], [-6.31, 0.73, 13.17], [-1.26, 3.65, 15.21], [-1.28, 2.2, 17.27], [-4.66, -1.14, 30.95], [-4.66, 1.05, 31.34], [-4.66, 1.09, 29.02], [-4.67, -1.09, 28.74], [-4.67, -1.13, 26.48], [-4.67, 1.05, 26.76], [-4.69, 1.21, 24.47], [-4.66, -0.95, 24.35], [-4.71, -1.18, 22.2], [-4.65, 1.02, 22.15], [-4.67, 1.12, 19.54], [-4.66, -1.09, 20.11], [-2.56, 1.05, 30.95], [-2.56, 3.24, 31.34], [-2.56, 3.28, 29.02], [-2.56, 1.09, 28.74], [-2.56, 1.05, 26.48], [-2.56, 3.23, 26.76], [-2.54, 3.41, 24.45], [-2.57, 1.25, 24.36], [-2.53, 0.98, 22.21], [-2.59, 3.19, 22.11], [-2.56, 3.23, 19.56], [-2.59, 1.04, 20.12], [-0.46, 3.23, 30.95], [-0.46, 1.05, 31.34], [-0.46, 1.09, 29.02], [-0.46, 3.28, 28.74], [-0.46, 3.24, 26.48], [-0.46, 1.05, 26.76], [-0.46, 0.9, 24.39], [-0.46, 3.03, 24.36], [-0.47, 3.38, 22.22], [-0.46, 1.19, 22.02], [-0.47, 1.11, 19.6], [-0.45, 3.31, 20.13]], "relaxed_positions_A": [[-3.79, 0.72, 7.06], [-5.05, 1.45, 9.09], [-5.04, 0.0, 11.12], [-3.79, 0.73, 13.17], [-5.05, 1.46, 15.23], [-5.07, -0.03, 17.32], [-1.26, 0.72, 7.06], [-2.52, 1.45, 9.09], [-2.52, 0.0, 11.12], [-1.27, 0.73, 13.17], [-2.53, 1.48, 15.21], [-2.53, 0.06, 17.29], [-2.52, 2.91, 7.06], [-3.79, -0.73, 9.09], [-3.78, 2.19, 11.12], [-2.53, 2.92, 13.17], [-3.79, -0.72, 15.23], [-3.79, 2.2, 17.3], [-5.05, -1.46, 7.06], [-0.0, 1.45, 9.09], [-6.3, -2.18, 11.12], [-5.06, -1.46, 13.19], [-0.01, 1.46, 15.24], [-6.3, 2.15, 17.3], [-6.31, 0.72, 7.06], [-1.26, 3.64, 9.09], [-1.26, 2.19, 11.12], [-6.32, 0.73, 13.18], [-1.27, 3.66, 15.22], [-1.28, 2.21, 17.3], [-4.65, -1.14, 30.94], [-4.65, 1.05, 31.32], [-4.66, 1.09, 29.0], [-4.66, -1.09, 28.73], [-4.66, -1.13, 26.47], [-4.66, 1.05, 26.74], [-4.67, 1.25, 24.47], [-4.67, -0.89, 24.33], [-4.69, -1.16, 22.19], [-4.64, 1.05, 22.15], [-4.66, 1.14, 19.59], [-4.65, -1.08, 20.09], [-2.55, 1.05, 30.94], [-2.55, 3.24, 31.32], [-2.55, 3.28, 29.0], [-2.55, 1.09, 28.73], [-2.56, 1.05, 26.47], [-2.56, 3.23, 26.74], [-2.55, 3.4, 24.45], [-2.55, 1.27, 24.34], [-2.51, 1.0, 22.19], [-2.57, 3.21, 22.14], [-2.55, 3.23, 19.55], [-2.56, 1.06, 20.09], [-0.45, 3.24, 30.94], [-0.45, 1.05, 31.32], [-0.45, 1.09, 29.0], [-0.45, 3.28, 28.73], [-0.45, 3.24, 26.47], [-0.45, 1.05, 26.74], [-0.45, 0.92, 24.32], [-0.46, 2.99, 24.36], [-0.46, 3.39, 22.22], [-0.45, 1.21, 22.04], [-0.45, 1.13, 19.56], [-0.46, 3.33, 20.12]], "largest_force_eV_per_A": 0.065}, "run_times": ["structure search with the learned potential PET-MAD and D3 (66 atoms): 104 s on 16 vCPUs (AMD EPYC).", "r²SCAN+rVV10 relaxation of a slab in our DFT code, 3 runs (30 to 66 atoms): 34 to 355 s each on 16 vCPUs (AMD EPYC).", "r²SCAN+rVV10 single point of a slab in our DFT code, 3 runs (30 to 66 atoms): 32 to 129 s each on 16 vCPUs (AMD EPYC, Intel Xeon)."]}